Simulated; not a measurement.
{"material": "amorphous SiO₂/largely crystalline HfO₂ with an oxide layer of 50% Ge and 50% Li, at 3.6×10¹⁴ cations/cm²", "family": "thinner and thicker dipole layers between amorphous silica and largely crystalline hafnia", "design": {"dopant": "Li", "codopant": "Ge", "share": 50, "cations": 4}, "added_cations_1e14_per_cm2": {"Ge": 1.81, "Li": 1.81}, "method": "Learned potentials made this structure. NEP89 quenched the two films, and PET-MAD relaxed them, and then, with every mass set to 25 u, melted the middle of the stack at 5000 K, held it at 3200 K for 4.5 ps, cooled it to 1400 K in 9 ps and then to 100 K, and relaxed it. r²SCAN at 500 eV (PAW, Γ point, dipole correction) then relaxed it for up to 12 steps, towards 0.12 eV/Å. Atoms tagged 0 stayed where the potentials put them, and those tagged 2 moved as one body. The undoped stacks' and crystalline oxides' values were calculated beforehand in the DFT code, with the same PAW files. A threshold shift is the vacuum step of a blank, which is the same stack with a layer of HfO₂, less this stack's. The blank's layer has as many cations as this one. What HSE06 adds to the blank is taken from a blank with eight. No cell was tested for whether bonds still join the silica to the hafnia.", "check_against_measurements": "At this dose the method failed its check. With La, Al and Y, mean shifts from the blank were 0.165 V off, where predicting no shift gives 0.166, though the three came out in the measured order. From the stack with no layer, which wasn't the check's zero, they were 0.05 V off. The measured values were interpolated or scaled from other doses, and the other elements and quantities are unchecked at this one. No measured shift was compared for Ge. No measured shift was compared for Li.", "limits": "There is no silicon channel, gate metal or fixed charge, and the layer was put at the interface by hand. The potentials have no explicit long-range electrostatics. PET-MAD's energies favour large dipoles more than r²SCAN's do, so it probably exaggerates differences between layers. The slab's free faces can set its gap. The melt's height is fixed by an assumed volume for each oxide, which the added thickness mostly repeats.", "note": "This is one small glass. Its step scatters from glass to glass by 0.6 to 1.2 V, depending on the layer, so only the mean of many is a prediction. A state's shares are as the DFT code divides it among the atoms, and another division would give other shares.", "zero_of_the_shifts": "The blank only adds HfO₂ to HfO₂, which should shift nothing, yet its vacuum step lies 0.21 ± 0.05 V from that of the stack with no layer, for an unknown cause. So the zero of these shifts is unsure by about that much, and those from the blank were mostly more negative than the measured ones.", "threshold_shift_of_all_cells_V": {"mean": -0.476, "standard_error": 0.076, "cells": 126, "mean_from_the_stack_with_no_layer": -0.257}, "r2SCAN": {"vacuum_step_hafnia_less_silica_eV": -0.681, "slab_gap_eV": 4.047, "highest_filled_state_shares": {"O": 0.95, "Si": 0.0, "Hf": 0.05, "Li": 0.0, "Ge": 0.0}, "lowest_empty_state_shares": {"O": 0.58, "Si": 0.1, "Hf": 0.13, "Li": 0.01, "Ge": 0.17}, "threshold_shift_V": -0.918, "largest_force_left_eV_per_angstrom": 0.115, "dopants": {"Ge": {"effective_coordination_number": 3.97, "oxygen_bond_angstrom": 1.751, "share_of_its_oxygens_on_Si": 0.5, "share_of_its_oxygens_on_Hf": 0.62}, "Li": {"effective_coordination_number": 3.39, "oxygen_bond_angstrom": 1.866, "share_of_its_oxygens_on_Si": 0.29, "share_of_its_oxygens_on_Hf": 0.86}}, "Si_O_Si_bridges": 43, "oxygens_on_one_Si": 10, "O_O_bonds": 0}, "structure_from_the_learned_potentials": {"cell_angstrom": [10.5, 10.5, 27.0], "elements": "O O Si O O Si O Si Si O O O Si O O O O O O O O O O Si O O O O O Si Si O Si Si O O O O Si O O O O Si Si O Si Si Si O O Si Si O Si O O O Si O O O Si O Si O O Si O O O Si O O Hf O O O Hf O Hf O O O O O O Hf O O Hf O O O O O Hf O Hf O Hf O Hf O Hf Hf O Hf Hf Hf O Hf O O Hf O O Hf O Hf O Hf O O O O O O O O Hf Hf O Hf O O O O Hf O Hf O O O O Li O O Li O O Ge Ge", "tags": "101110010000011110111100011001100101111000100010100000101101001000011010121221211211122112111121122211222212222121212122112212211112111222211212111111111", "positions_angstrom": [[6.805, 7.264, 11.208], [4.267, 9.809, 8.694], [7.017, 9.508, 14.478], [9.944, 3.119, 13.628], [2.487, 1.276, 10.086], [1.011, 0.326, 6.647], [6.202, 9.382, 6.774], [7.4, 0.324, 11.964], [4.406, 6.244, 7.116], [1.91, 1.123, 5.546], [3.037, 5.492, 7.507], [6.726, 3.792, 5.086], [10.164, 8.204, 6.534], [1.022, 6.283, 9.987], [8.667, 1.038, 12.69], [3.561, 1.523, 14.858], [8.606, 3.293, 11.364], [7.624, 4.59, 7.504], [2.259, 9.211, 10.425], [6.451, 10.414, 13.217], [8.365, 0.277, 17.576], [1.327, 3.78, 11.417], [8.337, 10.475, 7.765], [10.288, 6.881, 9.076], [7.386, 8.302, 8.813], [2.034, 3.976, 9.227], [7.969, 9.555, 11.122], [5.408, 3.419, 7.368], [9.9, 5.67, 8.07], [2.396, 0.884, 13.912], [6.418, 6.955, 12.738], [10.489, 1.35, 7.353], [3.357, 1.663, 6.072], [1.872, 4.983, 10.467], [8.288, 2.269, 6.433], [3.078, 5.02, 13.789], [3.257, 5.504, 11.137], [2.277, 7.283, 12.695], [7.858, 8.127, 10.346], [9.252, 4.658, 5.582], [2.946, 2.609, 7.354], [0.332, 9.541, 5.921], [4.807, 6.88, 12.844], [2.288, 4.052, 7.682], [7.985, 3.82, 6.114], [8.599, 2.178, 9.068], [7.618, 2.661, 10.262], [4.647, 9.438, 7.153], [2.75, 10.325, 9.289], [0.233, 6.815, 5.9], [1.908, 10.267, 7.872], [6.268, 4.406, 8.358], [8.918, 1.454, 7.671], [4.84, 5.424, 5.75], [1.701, 2.164, 11.274], [10.433, 8.205, 8.149], [2.454, 1.943, 12.672], [6.532, 3.769, 9.798], [7.622, 9.087, 7.428], [9.238, 7.297, 10.242], [4.16, 0.255, 6.3], [5.475, 5.844, 8.324], [9.551, 2.368, 12.301], [4.175, 7.852, 6.906], [10.364, 5.351, 6.538], [8.543, 8.26, 6.375], [1.026, 4.237, 6.681], [3.413, 6.089, 12.652], [7.0, 5.523, 13.2], [4.233, 2.712, 5.156], [6.792, 1.412, 10.924], [5.255, 3.833, 5.772], [5.369, 3.875, 14.775], [6.838, 0.59, 21.853], [7.348, 2.548, 17.868], [6.842, 4.089, 21.863], [1.587, 0.588, 21.854], [8.427, 4.2, 18.075], [2.883, 9.33, 21.485], [6.306, 1.98, 16.321], [7.191, 5.713, 17.805], [9.609, 2.338, 20.094], [5.668, 0.439, 18.308], [2.77, 7.58, 15.296], [2.919, 9.99, 13.186], [9.28, 7.59, 21.906], [6.887, 5.836, 19.902], [3.478, 3.833, 15.368], [5.909, 4.069, 18.237], [6.883, 9.34, 19.896], [1.659, 5.902, 17.764], [0.749, 0.494, 17.954], [3.305, 2.382, 17.196], [6.088, 9.516, 15.848], [6.888, 2.346, 19.9], [5.995, 6.226, 16.04], [10.143, 4.456, 15.08], [1.635, 5.834, 19.902], [2.885, 2.334, 21.487], [6.839, 7.591, 21.855], [4.624, 0.93, 16.603], [8.105, 7.585, 17.589], [8.135, 9.336, 21.48], [4.355, 9.332, 20.094], [0.221, 0.588, 20.38], [8.136, 2.336, 21.484], [1.459, 3.668, 15.77], [8.136, 5.837, 21.487], [2.884, 5.832, 21.489], [0.22, 7.587, 20.381], [4.029, 7.584, 21.912], [0.949, 7.478, 14.554], [4.033, 4.082, 21.914], [0.383, 6.173, 16.228], [5.47, 7.584, 20.384], [0.504, 7.576, 18.353], [4.358, 5.834, 20.101], [9.864, 0.329, 16.178], [1.587, 7.584, 21.857], [0.224, 4.087, 20.384], [0.714, 4.174, 18.318], [1.77, 9.147, 17.745], [9.28, 0.584, 21.905], [9.607, 9.338, 20.088], [5.616, 7.663, 18.216], [4.028, 0.579, 21.907], [1.638, 2.344, 19.9], [0.944, 0.7, 14.633], [0.018, 5.899, 13.819], [2.959, 7.472, 18.095], [4.265, 7.368, 16.593], [5.474, 4.086, 20.388], [3.42, 5.384, 16.725], [1.281, 2.489, 17.5], [3.5, 9.701, 16.888], [4.36, 2.336, 20.1], [1.634, 9.335, 19.898], [9.283, 4.085, 21.908], [5.469, 0.584, 20.382], [8.542, 9.949, 14.861], [7.023, 9.259, 17.812], [1.591, 4.086, 21.862], [9.93, 2.297, 16.509], [9.608, 5.837, 20.098], [6.999, 8.019, 13.82], [9.794, 7.55, 17.006], [8.15, 4.785, 15.636], [0.411, 8.964, 16.137], [9.976, 10.324, 13.385], [0.198, 1.56, 11.432], [0.425, 8.846, 12.978], [6.619, 5.03, 14.836], [1.963, 8.956, 12.145]]}, "structure_after_r2SCAN": {"cell_angstrom": [10.5, 10.5, 27.0], "elements": "O O Si O O Si O Si Si O O O Si O O O O O O O O O O Si O O O O O Si Si O Si Si O O O O Si O O O O Si Si O Si Si Si O O Si Si O Si O O O Si O O O Si O Si O O Si O O O Si O O Hf O O O Hf O Hf O O O O O O Hf O O Hf O O O O O Hf O Hf O Hf O Hf O Hf Hf O Hf Hf Hf O Hf O O Hf O O Hf O Hf O Hf O O O O O O O O Hf Hf O Hf O O O O Hf O Hf O O O O Li O O Li O O Ge Ge", "tags": "101110010000011110111100011001100101111000100010100000101101001000011010121221211211122112111121122211222212222121212122112212211112111222211212111111111", "positions_angstrom": [[6.82, 7.104, 11.075], [4.267, 9.809, 8.694], [7.283, 9.28, 14.33], [10.13, 2.862, 13.562], [2.602, 1.249, 10.066], [1.011, 0.326, 6.647], [6.202, 9.382, 6.774], [7.456, 0.25, 11.919], [4.406, 6.244, 7.116], [1.91, 1.123, 5.546], [3.037, 5.492, 7.507], [6.726, 3.792, 5.086], [10.164, 8.204, 6.534], [1.038, 6.264, 9.989], [8.794, 0.901, 12.552], [3.916, 1.235, 14.662], [8.641, 3.228, 11.377], [7.624, 4.59, 7.504], [2.25, 9.145, 10.343], [6.601, 10.278, 13.209], [8.736, -0.066, 17.468], [1.517, 3.748, 11.457], [8.337, 10.475, 7.765], [10.288, 6.881, 9.076], [7.386, 8.302, 8.813], [1.935, 3.949, 9.198], [7.97, 9.47, 11.081], [5.408, 3.419, 7.368], [9.9, 5.67, 8.07], [2.66, 0.663, 13.813], [6.592, 6.744, 12.624], [10.489, 1.35, 7.353], [3.357, 1.663, 6.072], [1.916, 4.96, 10.445], [8.288, 2.269, 6.433], [3.313, 4.79, 13.601], [3.378, 5.457, 10.971], [2.471, 7.12, 12.625], [7.858, 8.056, 10.317], [9.252, 4.658, 5.582], [2.946, 2.609, 7.354], [0.332, 9.541, 5.921], [4.989, 6.695, 12.822], [2.288, 4.052, 7.682], [7.985, 3.82, 6.114], [8.599, 2.178, 9.068], [7.623, 2.637, 10.276], [4.647, 9.438, 7.153], [2.764, 10.301, 9.278], [0.233, 6.815, 5.9], [1.908, 10.267, 7.872], [6.268, 4.406, 8.358], [8.918, 1.454, 7.671], [4.84, 5.424, 5.75], [1.811, 2.124, 11.259], [10.433, 8.205, 8.149], [2.529, 1.801, 12.655], [6.544, 3.749, 9.794], [7.622, 9.087, 7.428], [9.256, 7.266, 10.246], [4.16, 0.255, 6.3], [5.475, 5.844, 8.324], [9.642, 2.255, 12.204], [4.175, 7.852, 6.906], [10.364, 5.351, 6.538], [8.543, 8.26, 6.375], [1.026, 4.237, 6.681], [3.605, 5.924, 12.525], [7.196, 5.305, 13.013], [4.233, 2.712, 5.156], [6.817, 1.362, 10.922], [5.255, 3.833, 5.772], [5.652, 3.505, 14.525], [7.324, 0.226, 21.626], [7.976, 2.205, 17.624], [7.327, 3.725, 21.636], [2.073, 0.224, 21.626], [8.94, 3.951, 17.836], [3.368, 8.966, 21.257], [6.793, 1.621, 16.153], [7.588, 5.349, 17.553], [10.094, 1.974, 19.866], [6.026, 0.046, 18.091], [2.949, 7.323, 15.275], [3.123, 9.81, 12.993], [9.766, 7.226, 21.678], [7.372, 5.472, 19.674], [3.752, 3.542, 15.124], [6.416, 3.708, 17.988], [7.369, 8.976, 19.668], [2.098, 5.577, 17.564], [1.154, 0.142, 17.755], [3.691, 2.103, 16.981], [6.391, 9.18, 15.698], [7.373, 1.982, 19.672], [6.29, 5.948, 15.788], [10.404, 4.183, 15.008], [2.121, 5.47, 19.674], [3.371, 1.97, 21.26], [7.325, 7.227, 21.627], [5.056, 0.666, 16.426], [8.479, 7.251, 17.328], [8.62, 8.972, 21.252], [4.841, 8.968, 19.866], [0.707, 0.224, 20.152], [8.621, 1.972, 21.256], [1.742, 3.272, 15.539], [8.621, 5.472, 21.259], [3.37, 5.467, 21.261], [0.706, 7.222, 20.153], [4.514, 7.22, 21.684], [1.158, 7.194, 14.449], [4.519, 3.718, 21.686], [0.716, 5.814, 16.09], [5.955, 7.22, 20.156], [0.955, 7.231, 18.133], [4.843, 5.47, 19.873], [10.173, -0.005, 16.043], [2.072, 7.219, 21.629], [0.71, 3.723, 20.156], [1.187, 3.822, 18.094], [2.174, 8.802, 17.504], [9.765, 0.22, 21.677], [10.092, 8.974, 19.861], [6.018, 7.318, 17.992], [4.513, 0.214, 21.679], [2.123, 1.98, 19.673], [1.262, 0.452, 14.628], [0.203, 5.618, 13.708], [3.403, 7.152, 17.932], [4.638, 7.133, 16.397], [5.96, 3.722, 20.16], [3.778, 5.07, 16.46], [1.679, 2.129, 17.287], [3.894, 9.411, 16.673], [4.846, 1.972, 19.873], [2.119, 8.971, 19.67], [9.769, 3.721, 21.68], [5.955, 0.22, 20.154], [8.805, 9.731, 14.689], [7.396, 8.9, 17.612], [2.076, 3.722, 21.634], [10.133, 1.966, 16.495], [10.093, 5.473, 19.87], [7.28, 7.83, 13.604], [10.179, 7.2, 16.899], [8.364, 4.448, 15.462], [0.641, 8.631, 15.982], [10.091, 10.128, 13.228], [0.292, 1.551, 11.266], [0.579, 8.646, 12.911], [6.851, 4.713, 14.628], [2.084, 8.775, 12.051]]}, "run_times": ["melt and quench of 2 cells with the learned potential PET-MAD, 64 runs (153 atoms): 1,897 to 5,195 s each on 4 vCPUs (AMD EPYC, Intel Xeon).", "r²SCAN relaxation, 127 runs (153 atoms): 91 to 842 s each on 16 vCPUs (AMD EPYC, Intel Xeon).", "HSE06 single point, 4 runs (153 atoms): 380 to 517 s each on 16 vCPUs (AMD EPYC)."]}